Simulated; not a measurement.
{"formula": "TbRhIn5", "space_group": "P4/mmm", "property": "plasma frequency and Fermi velocity", "method": {"name": "r²SCAN", "program": "Our DFT code and BoltzTraP2 26.3.1", "known_error": "In our tests on 28 metals, its plasma frequencies missed the measured ones by 13% in the median and were mostly too high, most of all in the magnets Fe and FeSn, at 1.7 and 2.6 times the measured."}, "notes": ["BoltzTraP2 interpolated the bands from 129 irreducible k-points. The sums over the Fermi surface are at 300 K, without spin–orbit coupling. The plasma frequency is Drude's, unscreened. All electrons are taken to have one mean free path λ, which isn't calculated. Correlations that make electrons heavier are left out.", "The remaining notes are on the crystal's structure and ground state.", "Tb is calculated as trivalent, with its 4f electrons held in the core, so their moment and levels are left out. Its PAW file is pslibrary's, regenerated with an added f projector that was set by agreement with VASP."], "structure": {"cell": {"a": 4.627, "c": 7.445}, "sites": [["Tb", "1a", 0, 0, 0], ["Rh", "1b", 0, 0, 0.5], ["In", "1c", 0.5, 0.5, 0], ["In", "4i", 0, 0.5, 0.3016]], "relaxed_in": "r²SCAN", "starting_structure": "a measured one from the Crystallography Open Database"}, "values": {"plasma_frequency_eV": 4.87, "rms_fermi_velocity_1e5_m_per_s": 8.36, "resistivity_times_mean_free_path_1e-16_ohm_m2": 18.5, "lowest_plasma_frequency_eV": 3.86, "highest_plasma_frequency_eV": 5.3, "resistivity_times_mean_free_path_along_best_axis_1e-16_ohm_m2": 15.8, "resistivity_times_mean_free_path_along_worst_axis_1e-16_ohm_m2": 28.4}, "ground_state": {"method": "r²SCAN", "program": "our DFT code", "energy_above_hull_meV_per_atom": 0, "magnetic_order_without_4f_moments": "none"}, "notes_on_the_results": {"notes": ["The plasma frequency is 5.30 eV in the ab plane and 3.86 along c, with a root mean square of 4.87. On their own k-mesh, these sums have 0.30 states per eV and atom at the Fermi level.", "The resistivity times λ is 15.8 × 10⁻¹⁶ Ω m² in the ab plane and 28.4 along c, with a harmonic mean of 18.5."]}, "run_times": {"this_property": ["Our DFT code, r²SCAN single point with band energies, 2 runs (7 atoms, 294 k-points): 15 s (bands at 60 k-points) and 18 s (bands at 129 k-points) on 4 vCPUs (AMD EPYC).", "Our DFT code, r²SCAN single point with band energies (7 atoms, 294 k-points, bands at 320 k-points): 12 s on 16 vCPUs (AMD EPYC).", "BoltzTraP2, band interpolation and Boltzmann transport, 2 runs (7 atoms, 5 bands): 7 s (60 irreducible k-points) and 7 s (129 irreducible k-points) on 4 vCPUs (AMD EPYC).", "Together these used 6.3 vCPU-minutes."]}}